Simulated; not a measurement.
{"formula": "KNaGeO3", "space_group": "Pna2_1", "property": "surface energy and band edges", "of": {"face": "(1 0 0)", "termination": "Na (out of KNaGeO), with O at 0.28 Å, KGeO (out of KNaGeO) at 1.73 Å, O at 2.02 Å, O at 3.18 Å and KNaGeO at 3.47 Å beneath it as cut"}, "method": {"name": "r²SCAN on a slab, with HSE06 for the band edges that are marked so", "program": "dft", "known_error": "In our tests on ten faces, ionisation energies were on average 0.4 eV off in HSE06 and 0.8 in r²SCAN, and up to 1.1 and 1.7 too low (MgO), and seven faces' affinities 0.3 and 0.4 eV off on average, and up to 0.9 and 1.2; the surface energy is untested."}, "notes": ["The band edges are the crystal's own, and leave out the face's states in the gap.", "The cut isn't flat, but goes round some atoms.", "The cut breaks 15.8 K–O (2.79 to 3.13 Å) and 11.8 Na–O (2.24 to 2.35 Å) bonds per nm², for the two new faces together.", "The slab is bare and stoichiometric. A learned potential (PET-OMat) chose its cut and starting positions, from which r²SCAN relaxed it, with its middle held. A reconstruction may have been missed.", "The remaining notes are on the crystal's structure and ground state.", "The gap in r²SCAN is typically 20 to 30% too narrow, by our tests."], "caution": "Some of these results are doubtful; see the notes after them.", "values": {"surface_energy_J_per_m2": 0.69, "ionisation_energy_eV": 4.71, "electron_affinity_eV": 0.78, "ionisation_energy_hse06_eV": 5.51, "electron_affinity_hse06_eV": 0.5, "gap_at_face_eV": 3.28, "filled_surface_states_above_valence_top_eV": 0.44, "empty_surface_states_below_conduction_bottom_eV": 0.2, "tensile_surface_stress_averaged_over_directions_N_per_m": 0.3, "outer_atoms_move_out_from_slab_middle_A": {"Na": 0.12}}, "structure": {"cell": {"a": 6.89, "b": 10.643, "c": 4.765}, "sites": [["K", "4a", 0.1153, 0.2351, 0], ["Na", "4a", 0.1221, 0.9175, 0.0165], ["Ge", "4a", 0.1296, 0.5501, 0.9772], ["O", "4a", 0.0839, 0.531, 0.6031], ["O", "4a", 0.1341, 0.7078, 0.0444], ["O", "4a", 0.1633, 0.9614, 0.5352]], "relaxed_in": "r²SCAN", "starting_structure": "a calculated one from the Materials Project", "slab": {"atoms": 72, "thickness_A": 20.7, "surface_cell": {"a": 4.76, "b": 10.64, "gamma": 90.0}}}, "ground_state": {"method": "r²SCAN", "program": "dft", "energy_above_hull_meV_per_atom": 0, "magnetic_order": "none"}, "notes_on_the_results": {"notes": ["The lowest of the face's empty states lies only 0.98 eV under the vacuum level, and so may reach well outside the face."]}, "run_times": {"this_property": ["The learned potential PET-OMat, first guess at the structure, which DFT may not use (24 atoms): 9 s on 4 vCPUs (AMD EPYC).", "The learned potential PET-OMat, screening and relaxations of candidate slabs, 3 runs (at most 128 atoms): from 3.2 min (1 face) to 12 min (15 faces) on 16 vCPUs, summing to 19 min.", "r²SCAN relaxation in a fixed cell, 8 runs (cell with vacuum): from 19 s (24 atoms, 12 k-points, 9 steps) to 55 s (72 atoms, 8 k-points, 6 steps) on 16 vCPUs (AMD EPYC), summing to 4.4 min.", "r²SCAN single point, 7 runs: from 13 s (24 atoms, 45 k-points) to 21 s (48 atoms, 3 k-points, cell with vacuum) on 4 vCPUs (AMD EPYC), summing to 2.0 min.", "r²SCAN single point, 8 runs (cell with vacuum): from 11 s (48 atoms, 6 k-points) to 33 s (72 atoms, 10 k-points) on 16 vCPUs (AMD EPYC), summing to 3.0 min.", "r²SCAN single point with band energies, 4 runs (cell with vacuum): from 48 s (48 atoms, 15 k-points, bands at 29 k-points) to 84 s (72 atoms, 10 k-points, bands at 22 k-points) on 16 vCPUs (AMD EPYC), summing to 4.6 min.", "r²SCAN single point with band energies, 2 runs (24 atoms, bands at 1 k-point): 9 s (16 k-points) and 11 s (30 k-points) on 4 vCPUs (AMD EPYC).", "HSE06 single point, 5 runs: from 22 s (24 atoms, 16 k-points) to 99 s (48 atoms, 6 k-points, cell with vacuum) on 16 vCPUs (AMD EPYC), summing to 4.5 min.", "Together these used 9.5 vCPU-hours.", "These runs were for 4 cuts of its faces together."]}}